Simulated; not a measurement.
{"formula": "Ba2InGaO5", "space_group": "Imma", "property": "surface energy and band edges", "of": {"face": "(0 1 1)", "termination": "half a plane of In, with O at 0.43 Å beneath it as cut"}, "method": {"name": "r²SCAN on a slab, with HSE06 for the band edges that are marked so", "program": "dft", "known_error": "In our tests on ten faces, ionisation energies were on average 0.4 eV off in HSE06 and 0.8 in r²SCAN, and up to 1.1 and 1.7 too low (MgO), and seven faces' affinities 0.3 and 0.4 eV off on average, and up to 0.9 and 1.2; the surface energy is untested."}, "notes": ["The band edges are the crystal's own, and leave out the face's states in the gap.", "The cut leaves half of one plane on each side, and a face that ends in a whole plane can have very different values.", "The cut breaks 16.1 Ba–O (2.63 to 2.93 Å) and 6.0 In–O (2.14 to 2.31 Å) bonds per nm², for the two new faces together.", "The slab is bare and stoichiometric. A learned potential (PET-OMat) chose its cut and starting positions, from which r²SCAN relaxed it, with its middle held. A reconstruction may have been missed.", "The remaining notes are on the crystal's structure and ground state.", "The gap of an oxide of Zn, Cd, In or tetravalent Sn in r²SCAN is often half the real one."], "structure": {"cell": {"a": 5.939, "b": 15.535, "c": 6.136}, "sites": [["Ba", "8h", 0, 0.1191, 0.5057], ["In", "4a", 0, 0, 0], ["Ga", "4e", 0, 0.25, 0.0651], ["O", "4c", 0.25, 0.25, 0.25], ["O", "8g", 0.25, 0.0113, 0.25], ["O", "8h", 0, 0.1459, 0.9296]], "relaxed_in": "r²SCAN", "starting_structure": "a calculated one from the Materials Project", "slab": {"atoms": 108, "thickness_A": 17.1, "surface_cell": {"a": 8.86, "b": 11.88, "gamma": 109.6}}}, "values": {"surface_energy_J_per_m2": 1.11, "ionisation_energy_eV": 3.9, "electron_affinity_eV": 1.8, "ionisation_energy_hse06_eV": 4.37, "electron_affinity_hse06_eV": 1.46, "gap_at_face_eV": 1.44, "empty_surface_states_below_conduction_bottom_eV": 0.66, "tensile_surface_stress_averaged_over_directions_N_per_m": 0.0, "outer_atoms_move_out_from_slab_middle_A": {"In": -0.57}}, "ground_state": {"method": "r²SCAN", "program": "dft", "energy_above_hull_meV_per_atom": 0, "magnetic_order": "none"}, "notes_on_the_results": {"notes": ["The remaining notes are on the crystal's structure and ground state.", "The crystal's relaxation began in space group Ima2 with 18 atoms in the primitive cell, and ended within 0.03 Å of the higher symmetry of space group Imma."]}, "run_times": {"this_property": ["The learned potential PET-OMat, first guess at the structure, which DFT may not use (18 atoms): 9 s on 4 vCPUs (Intel Xeon).", "The learned potential PET-OMat, screening and relaxations of candidate slabs, 4 runs (at most 128 atoms): from 2.1 min (1 face) to 7.7 min (13 faces) on 16 vCPUs (Intel Xeon), summing to 16 min.", "r²SCAN single point, 22 runs: from 16 s (36 atoms, 30 k-points) to 8.9 min (108 atoms, 27 k-points, cell with vacuum) on 16 vCPUs (AMD EPYC), summing to 42 min.", "r²SCAN single point, 3 runs (18 atoms): from 24 s (4×4×4 k-mesh) to 52 s (56 k-points) on 4 vCPUs, summing to 1.8 min.", "r²SCAN single point (180 atoms, 27 k-points, cell with vacuum): 11 min on 32 vCPUs (AMD EPYC).", "r²SCAN relaxation in a fixed cell, 7 runs (cell with vacuum): from 61 s (72 atoms, 4 k-points, 6 steps) to 18 min (180 atoms, 12 k-points, 8 steps) on 16 vCPUs (AMD EPYC), summing to 33 min.", "r²SCAN single point with band energies, 2 runs (108 atoms, 6 k-points, bands at 17 k-points, cell with vacuum): 4.0 min each on 16 vCPUs (AMD EPYC).", "r²SCAN single point with band energies (18 atoms, 32 k-points, bands at 1 k-point): 15 s on 4 vCPUs (AMD EPYC).", "HSE06 single point (18 atoms, 32 k-points): 16 s on 16 vCPUs (Intel Xeon 6975P-C).", "HSE06 single point (72 atoms, 4 k-points, cell with vacuum): 41 min on 32 vCPUs (AMD EPYC).", "HSE06 single point (72 atoms, 2 k-points, cell with vacuum): 23 min on 16 vCPUs (AMD EPYC).", "HSE06 single point (108 atoms, 4 k-points, cell with vacuum): 11 min on 16 vCPUs (AMD EPYC).", "Together these used 64 vCPU-hours.", "These runs were for 7 cuts of its faces together."]}}